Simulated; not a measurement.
{"material": "amorphous Ta₄₀W₄₀Si₁₀C₁₀", "nominal_atomic_percent": {"C": 10, "Si": 10, "Ta": 40, "W": 40}, "how_its_cells_were_made": "The learned potential PET-MAD-S 1.6 cooled 6 melts of about 100 atoms (starting temperature 4500 K) at 120 K/ps, with its pressure corrected to DFT's, to 45% of their starting temperature, and then to 300 K in a few ps. VASP, in r²SCAN at one k-point, without spin, then relaxed each glass's atoms and volume at 0 K. So fast a quench leaves more disorder than a real glass has, and the composition may really crystallise or unmix.", "cell": "Number 1 of 6. One cell's values scatter about the glass's.", "atoms_in_the_cell": {"C": 10, "Si": 10, "Ta": 40, "W": 40}, "structure": {"method": "A learned potential's quench, relaxed in r²SCAN by VASP.", "cubic_cell_side_angstrom": 11.664, "positions_angstrom": {"C": [[7.68, 2.08, 0.22], [10.3, 10.99, 6.79], [2.13, 5.87, 5.46], [0.26, 7.93, 8.53], [3.58, 10.43, 0.04], [10.75, 6.93, 6.28], [8.24, 5.82, 4.18], [9.54, 9.46, 3.31], [7.54, 9.68, 11.52], [2.2, 9.58, 6.96]], "Si": [[1.69, 4.88, 1.09], [8.74, 0.89, 3.96], [5.06, 10.74, 7.03], [0.7, 3.6, 4.9], [3.26, 4.37, 8.75], [0.23, 1.88, 10.6], [5.35, 3.64, 3.03], [2.29, 11.08, 3.01], [1.06, 1.85, 6.77], [5.63, 7.57, 3.13]], "Ta": [[10.79, 8.32, 1.79], [6.58, 1.22, 2.32], [4.12, 0.62, 0.94], [6.9, 0.32, 10.91], [5.9, 10.28, 3.28], [9.64, 4.65, 10.21], [4.62, 10.8, 9.64], [7.62, 2.84, 9.47], [5.77, 4.11, 7.74], [10.76, 8.12, 4.57], [8.42, 7.58, 0.36], [8.98, 10.02, 10.02], [1.9, 6.72, 9.26], [5.8, 3.2, 0.5], [11.05, 10.92, 11.59], [10.99, 11.05, 3.16], [2.51, 2.69, 11.58], [11.45, 0.13, 8.58], [8.69, 0.33, 8.0], [0.99, 5.95, 3.48], [4.52, 2.13, 9.75], [8.4, 10.35, 1.72], [11.21, 6.07, 0.18], [8.32, 2.68, 6.38], [8.04, 3.63, 3.56], [3.66, 8.94, 2.14], [10.1, 4.99, 5.44], [3.39, 10.23, 5.2], [3.96, 8.63, 7.81], [10.62, 2.95, 8.1], [9.5, 1.36, 10.62], [6.63, 0.12, 5.37], [0.82, 1.08, 1.48], [3.42, 4.11, 4.88], [3.73, 5.16, 11.25], [6.93, 5.53, 10.48], [3.89, 5.7, 2.43], [0.56, 10.5, 5.87], [3.83, 6.02, 6.86], [1.27, 7.66, 6.45]], "W": [[10.69, 2.64, 3.34], [5.26, 7.12, 0.51], [9.73, 5.79, 2.66], [10.54, 1.12, 5.77], [1.36, 9.64, 9.04], [6.48, 6.95, 7.64], [10.97, 6.06, 8.13], [6.26, 5.66, 4.97], [6.37, 8.56, 10.08], [5.94, 8.66, 5.53], [6.91, 5.67, 2.09], [1.46, 1.16, 4.49], [4.7, 6.47, 9.37], [5.64, 9.97, 0.64], [1.49, 9.97, 0.92], [8.71, 7.3, 9.12], [8.39, 4.97, 7.76], [2.25, 3.06, 2.76], [0.81, 4.42, 10.08], [8.62, 3.85, 0.82], [7.22, 9.62, 7.79], [8.94, 10.22, 5.29], [2.66, 11.53, 7.79], [6.1, 1.13, 7.89], [1.41, 8.71, 3.53], [11.31, 3.49, 0.91], [8.53, 7.35, 6.12], [3.38, 8.58, 10.78], [4.09, 1.19, 3.73], [2.14, 0.07, 10.57], [9.3, 1.25, 1.61], [10.33, 8.97, 7.54], [11.11, 8.31, 10.47], [3.55, 7.3, 4.59], [3.97, 1.56, 6.4], [5.91, 2.74, 5.24], [1.86, 7.31, 0.83], [8.1, 7.96, 3.47], [1.92, 2.29, 8.9], [1.32, 4.62, 7.12]]}}, "density": {"method": "The volume that VASP's r²SCAN gave after the learned potential's quench.", "known_error": "Against 31 measured amorphous metals it was 3% high on average, and its root-mean-square error in a change was 9%.", "g_per_cm3": 15.7}, "resistivity": {"method": "Calculated by the Kubo–Greenwood formula, in r²SCAN without spin, by our plane-wave PAW DFT code, at 500 eV on a shifted 3×3×3 mesh. The formula's delta function is broadened to a half-width of 0.1 eV at 1/e of its height. The conductivity is averaged over the axes. The structure is VASP's relaxed one, with no thermal motion, so the temperature enters only by the Fermi function. Spin–orbit coupling, localisation beyond the cell, and a real sample's impurities, voids and surfaces are left out.", "known_error": "It narrowly missed our bar on 93 measured amorphous metals with under 40% of Mn, Fe and Co. It was about 10% low on average, and the root-mean-square error of the logarithm was 26% (32% among films), against 53% for one constant. By a split made afterwards, the 71 that are based on transition metals give 21% against 28%, with 83% of clearly different pairs in the right order, where our bar is 85%. All ten that measure over 300 µΩ cm came out at 0.4 to 0.7 of that. Only one of the 93 held nitrogen, and none was a boride or phosphide of an early transition metal.", "at_300_k_microohm_cm": 176.0, "at_other_broadenings_microohm_cm": {"0.05 eV": 174.0, "0.2 eV": 168.0, "0.4 eV": 158.0}, "notes_on_the_results": {"cautions": ["Among the checked alloys that were calculated at 100 to 200 µΩ cm, one constant did as well as this method (22%), so a small difference from another such alloy may not be real."]}}, "density_of_states": {"method": "Our sums over the same levels, in r²SCAN without spin, by our plane-wave PAW DFT code, each broadened by exp(−x²/s²) with s = 0.15 eV, and counting both spins.", "known_error": "It wasn't checked against measurements. A measured Sommerfeld coefficient is larger than the bare one, by the electrons' coupling to vibrations and spins.", "at_the_fermi_level_per_ev_and_atom": 0.59}, "run_times": ["r²SCAN ground state and Kubo–Greenwood sums in our DFT code (100 atoms): 230 s on 16 vCPUs (AMD EPYC)."]}